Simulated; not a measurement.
{"formula": "Cr2CoRu", "space_group": "Immm", "property": "magnetocrystalline anisotropy and orbital moments", "method": {"name": "r²SCAN with spin–orbit coupling, in the projected form, by second variation, summed by tetrahedra", "program": "dft", "known_error": "On 20 ferromagnetic metals in our tests, given their measured structures and orders, it had the measured easy direction for 16 and the anisotropy constant within a factor of two for 10, but another order can reverse its sign. r²SCAN has no unique form for spins that can tilt. On 60 random magnets with small cells, in the DFT code but with smearing, older PAW data and coarser k-meshes, the spin–orbit part in its multicollinear form, which we trust less, differed from the projected form's by a median of 21%, and had the other sign for 6. In the projected form, second variation came within 10% of self-consistent runs for 56 of the 58 of those that had both."}, "notes": ["These values belong to the calculated collinear order, which may well not be the real one, and another order would have others.", "In the calculated order, spins are opposed in all of the Cr–Cr pairs at 2.54 Å and in none of the Co–Cr pairs at 2.59 Å. The real crystal's pattern can be another.", "An element's sites are numbered as they come in the structure.", "The remaining notes are on the crystal's structure and ground state.", "r²SCAN puts the magnetic metals Cr, Fe and Co too low in energy beside many of their compounds, so one that has been made can seem unstable, most of all where that element is among its competing phases.", "r²SCAN can give a metal moments that are too large, or that the real one lacks, and can choose the wrong order.", "r²SCAN's large moments on Cr made several metals' volumes over 5% too large in our tests."], "caution": "Some of these results are doubtful; see the notes after them.", "values": {"anisotropy_constant_MJ_per_m3": 1.07, "anisotropy_energy_meV_per_magnetic_atom": 0.11, "easy_axis": "c", "hard_axis": "a", "direction_is_clear_of_the_k_point_error": true, "orbital_moments_μB": {"spins along c": {"Cr": -0.016, "Co": 0.078, "Ru": 0.05}, "spins along b": {"Cr": -0.005, "Co": 0.064, "Ru": 0.049}}}, "structure": {"cell": {"a": 2.983, "b": 4.104, "c": 8.394}, "sites": [["Cr", "4i", 0, 0, 0.2521], ["Co", "2b", 0, 0.5, 0.5], ["Ru", "2d", 0.5, 0, 0.5]], "relaxed_in": "r²SCAN", "starting_structure": "a calculated one from the Alexandria database"}, "ground_state": {"method": "r²SCAN", "program": "dft", "energy_above_hull_meV_per_atom": 126, "magnetic_order": "antiferromagnetic"}, "notes_on_the_results": {"notes": ["Spin–orbit coupling is added to the collinear state by second variation. In r²SCAN the spin moments within atomic spheres are Cr ±2.59, Co ±1.98, Ru ±0.93 μB. The magnetic atoms are taken to be those of Cr and Co.", "The easiest direction is c. Spins along b cost 0.115 meV per magnetic atom more, and along a, the hardest, 0.131. The barrier between the first two is K = 1.07 MJ/m³, to within about 0.06 from the k-points and how they are summed.", "In meV per magnetic atom, the energy along b less that along c is made of +0.080 from spin–orbit coupling in second variation with smearing, −0.009 from removing the smearing and +0.043 from the dipolar fields between the atoms (without a sample's shape). Half the change in each element's spin–orbit energy is Cr +0.027, Co +0.126, Ru −0.077. That splits what two elements cause together equally between them, and would add up to the first part if second order were exact.", "Orbital moments are means over a site's atoms, projected on orthogonalised (Löwdin) atomic orbitals, in second variation, and positive where parallel to the atom's spin.", "The dipolar part is summed over the spin density of the run without spin–orbit coupling. It leaves out each atom's field on itself, taking an atom to be all the points that lie nearest to it. With touching spheres as the atoms, it would be +0.045 meV per magnetic atom, in place of +0.043.", "In its projected form, r²SCAN sees the spin density only along the direction that is being tested, so a tilt of the spins away from that direction has no exchange field.", "The finest k-mesh has 3,888 points. The directions' energies are summed on it by tetrahedra, which have no smearing but converge more slowly with the k-mesh. The density, the spin and orbital moments and the elements' shares have a Gaussian smearing of 0.1 eV. The PAW data and the cutoff, of 561 eV, are the defaults of the DFT code.", "The anisotropy is for 0 K, and includes the dipolar energy. We haven't tested the orbital moments against measurements. The anisotropy belongs to the distorted crystal, and can be quite different in space group I4/mmm, with which the relaxation began.", "The remaining notes are on the crystal's structure and ground state.", "The crystal's relaxation began in space group I4/mmm with 4 atoms in the primitive cell, and didn't keep that symmetry.", "The ground state leaves out spin–orbit coupling, which is strong on Ru, and can change or remove the moments, and with them the order and any gap."]}, "run_times": {"this_property": ["r²SCAN single point (8 atoms, 486 k-points, spin-polarised): 14 s on 4 vCPUs (Intel Xeon).", "NumPy and SciPy, dipolar sum over the spin density: 2 s on 4 vCPUs (Intel Xeon).", "r²SCAN single point with force-theorem magnetic anisotropy, continued from the converged state (8 atoms, 486 k-points, 3,888-point k-mesh for the non-self-consistent bands, spin-polarised): 4.4 min on 4 vCPUs (Intel Xeon).", "Together these used 19 vCPU-minutes."]}}